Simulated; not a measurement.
{"formula": "CrHfTaO6", "space_group": "P4_2nm", "property": "effective masses", "method": {"name": "r²SCAN+U without spin–orbit coupling or phonons, as the bare bands' conductivity masses, averaged over each edge's carriers at 300 K", "program": "The DFT code and BoltzTraP2 26.3.1"}, "notes": ["A carrier's mass is the harmonic mean over directions.", "The distance to the next band is the least at one k-point, among the states within 0.1 eV of the edge.", "The masses are averaged over magnetic domains.", "The moments are held in their order, which a real crystal may have lost at 300 K. Another order, even of nearly the same energy, can halve or double a heavy mass.", "These masses can depend strongly on the U, and with the same U two codes differed by a quarter in one of our tests. Real carriers in such a crystal may hop as small polarons, which are left out.", "The remaining notes are on the crystal's structure and ground state.", "In our tests on oxides, the gap in r²SCAN with a U missed measured ones by 0.5 eV on average, and was about as often too wide as too narrow.", "r²SCAN+U can choose the wrong magnetic order, or give one to a crystal that really has none."], "caution": "Some of these results are doubtful; see the notes after them.", "structure": {"cell": {"a": 4.713, "c": 9.266}, "sites": [["Cr", "2a", 0, 0, 0], ["Hf", "2a", 0, 0, 0.3308], ["Ta", "2a", 0, 0, 0.6659], ["O", "4c", 0.189, 0.189, 0.8325], ["O", "4c", 0.1984, 0.1984, 0.5078], ["O", "4c", 0.2003, 0.2003, 0.162]], "relaxed_in": "r²SCAN+U (U = 1 eV on Cr)", "starting_structure": "a calculated one from the Alexandria database"}, "values": {"electron_mass_mₑ": 1.5, "electron_masses_by_direction_mₑ": {"in the ab plane": 1.9, "along c": 1.1}, "electron_density_of_states_mass_mₑ": 1.4, "effective_density_of_conduction_states_at_300_K_per_cm3": 4.2e+19, "distance_to_the_next_conduction_band_of_its_spin_eV": 0.32, "hole_mass_mₑ": 7.0, "hole_masses_by_direction_mₑ": {"in the ab plane": 5.9, "along c": 11}, "hole_density_of_states_mass_mₑ": 10, "effective_density_of_valence_states_at_300_K_per_cm3": 8.3e+20, "distance_to_the_next_valence_band_of_its_spin_eV": 0.0}, "ground_state": {"method": "r²SCAN+U", "program": "dft", "energy_above_hull_meV_per_atom": 23, "magnetic_order": "antiferromagnetic"}, "notes_on_the_results": {"notes": ["The magnetic cell is twice as large as the crystal's primitive cell. That folds the bands, so the next band can be the same one, brought from another wavevector."], "on_the_method": {"known_error": "We have no test on magnets or on bands as narrow as its holes', whose masses depend strongly on the functional and the U, and whose real carriers often hop as small polarons."}}, "run_times": {"this_property": ["r²SCAN+U single point with band energies, 6 runs (36 atoms, 96 k-points, spin-polarised): from 52 s (bands at 1 k-point) to 7.2 min (bands at 320 k-points) on 16 vCPUs (AMD EPYC), summing to 25 min.", "BoltzTraP2, band interpolation and Boltzmann transport (36 atoms, 16 bands, 561 irreducible k-points): 10 s on 4 vCPUs (AMD EPYC).", "Together these used 6.7 vCPU-hours."]}}